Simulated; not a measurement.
{"formula": "La4IrSe3", "space_group": "Cmmm", "property": "optical response and colour of a metal", "method": {"name": "r²SCAN+rVV10", "program": "dft", "known_error": "In our tests on 21 metals, its reflectance near 633 nm missed the measured one by 4 percentage points in the median, but by 19 to 28 in copper, TiN and AuAl₂, and in an earlier test by 38 in VN."}, "notes": ["The spectrum is that of independent particles, without local fields or spin–orbit coupling. The free electrons' damping isn't calculated, but taken as 0.1 eV. The transitions between bands are smeared by 0.1 eV, and their lifetimes, which would smooth peaks and dips, are left out.", "A reflectance is a flat surface's at normal incidence, and the colour is that of its mirror reflection in daylight. They and ε are means over polarisations. The film is free-standing and has that mean ε, and the sunlight is AM1.5G. The sphere is far smaller than the wavelength, and a value for a range is a mean over photon energy. The dip is the lowest clear local minimum from 390 to 750 nm, and its place is only rough.", "r²SCAN+rVV10 misplaces the f levels of La, so the transitions from or to them are unreliable.", "The lowest plasmon is taken as the first energy at which ε₁ rises through zero with an ε₂ under 2, or under 5 if that zero is sharp. The strongest peak of energy loss can lie far higher. Over 8 eV ε₁ often grazes zero, so the plasmon can be many eV wide, and another zero could have counted. Its energy hasn't been tested against measurement."], "structure": {"cell": {"a": 8.853, "b": 12.038, "c": 4.243}, "sites": [["La", "4g", 0.2615, 0, 0], ["La", "4j", 0, 0.2684, 0.5], ["Ir", "2c", 0.5, 0, 0.5], ["Se", "2d", 0, 0, 0.5], ["Se", "4e", 0.25, 0.25, 0]], "relaxed_in": "r²SCAN+rVV10", "starting_structure": "a calculated one from the Alexandria database"}, "values": {"unscreened_plasma_energy_of_free_electrons_eV": 2.35, "least_unscreened_plasma_energy_over_polarisations_eV": 2.1, "polarisation_of_plasmon_and_onset": "along a", "lowest_plasmon_eV": 11.43, "interband_onset_eV": null, "reflectance_percent": {"450 nm": 34, "550 nm": 23, "633 nm": 21, "650 nm": 21}, "permittivity_at_633_nm": {"ε1": 4.9, "ε2": 3.8}, "dip_in_reflectance": {"wavelength_nm": 650, "reflectance_percent": 21}, "interband_ε2": {"0.5 eV": 36, "0.75 eV": 13, "1 eV": 7.0, "1.25 eV": 5.1, "1.5 eV": 5.5, "2 eV": 3.6, "3 eV": 9.6, "5 eV": 7.9}, "colour_CIELAB": {"L*": 56, "a*": 2, "b*": -14, "C*": 14}, "sunlight_absorbed_by_an_opaque_piece_percent": 65, "daylight_through_a_10_nm_film_percent": 65, "width_of_hyperbolic_range_eV": 0.0, "absorption_of_a_small_sphere_in_water_um2_per_um3": {"400 to 700 nm": 9.1, "700 to 1350 nm": 12}, "mean_interband_ε2_from_800_to_2500_nm": 11}, "ground_state": {"method": "r²SCAN+rVV10", "program": "dft", "energy_above_hull_meV_per_atom": 21, "magnetic_order": "none"}, "notes_on_the_results": {"notes": ["The free electrons' plasma energy is 2.35 eV (2.5 along a, 2.1 along b and 2.5 along c). The plasmon is given for light polarised along a, where the crystal conducts best. That polarisation's ε₁ first rises through zero at 1.10 eV, but with an ε₂ of 4.6 that is too damped to count as a plasmon. With such a loss a zero counts only if its width is under a fifth of its energy, and this one's width is 0.27 eV, which depends on the assumed damping. The lowest zero that is sharp, or has little loss, is the plasmon at 11.43 eV.", "Up to 8 eV, the mean ε₂ of the transitions between bands has a local peak of 10 at 5.8 eV. For light polarised along a, the ε₂ of the transitions between bands is already over 1 at 0.3 eV, the lowest energy that is looked at, so no onset is given. A clear window, in which it stays under 1 just above the plasmon, is looked for only where the plasmon lies under 5 eV.", "Between 0.5 and 5 eV, a small sphere of it in water absorbs with its most prominent peak at 1.33 eV, where its cross-section for each volume is 16 μm² per μm³ and ε is −2.2 + 3.9i for the polarisation that absorbs most. By 5 eV that cross-section has risen further, to 36. The sphere's plasmon needs ε₁ near −3.5 and a small ε₂.", "From 0.96 eV to 1.43 eV, ε₁ is negative for one polarisation and positive for another, and that is the widest of several such stretches. But to count as hyperbolic it has to be larger in size than ε₂ in both, and no such range is 0.05 eV wide. Within that stretch it comes nearest at 1.23 eV, where ε is 3.7 + 5.4i along a, 4.6 + 5.6i along b and −4.3 + 5.0i along c."]}, "run_times": {"this_property": ["r²SCAN+rVV10 single point with independent-particle optics (8 atoms, 250 k-points, 115 empty bands): 39 min on 4 vCPUs (AMD EPYC)."]}}